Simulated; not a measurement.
{"formula": "Ba2BiAlS5", "space_group": "Pnma", "property": "surface energy and band edges", "of": {"face": "(0 1 1)", "termination": "BaS, with BiS2 at 0.62 Å beneath it as cut"}, "method": {"name": "r²SCAN+rVV10 on a slab, with HSE06 for the band edges that are marked so", "program": "dft", "known_error": "In our tests on ten faces, ionisation energies were on average 0.4 eV off in HSE06 and 0.8 in r²SCAN, and up to 1.1 and 1.7 too low (MgO), and seven faces' affinities 0.3 and 0.4 eV off on average, and up to 0.9 and 1.2; the surface energy is untested."}, "notes": ["The cut breaks 7.8 Ba–S (3.27 to 3.33 Å) and 2.6 Bi–S (3.06 Å) bonds per nm², for the two new faces together.", "The slab is bare and stoichiometric. A learned potential (PET-OMat) chose its cut and starting positions, from which r²SCAN+rVV10 relaxed it, with its middle held. A reconstruction may have been missed.", "The remaining notes are on the crystal's structure and ground state.", "Without spin–orbit coupling, the gap in r²SCAN+rVV10 of a compound of Pb, Bi or Po can be far wider than the real one, as it is in PbTe and Bi₂Te₃.", "With spin–orbit coupling a gap in r²SCAN+rVV10 is usually too narrow, so it needn't be nearer the real one than the gap without."], "caution": "The crystal's structure or ground state is in some doubt; see the notes after the results.", "values": {"surface_energy_J_per_m2": 0.42, "ionisation_energy_eV": 5.11, "electron_affinity_eV": 2.3, "ionisation_energy_hse06_eV": 5.4, "electron_affinity_hse06_eV": 2.08, "gap_at_face_eV": 2.81, "tensile_surface_stress_averaged_over_directions_N_per_m": 0.1, "outer_atoms_move_out_from_slab_middle_A": {"Ba": -0.16, "S": -0.07}}, "structure": {"cell": {"a": 12.151, "b": 8.916, "c": 8.901}, "sites": [["Ba", "8d", 0.1774, 0.0094, 0.114], ["Bi", "4c", 0.4842, 0.25, 0.9595], ["Al", "4c", 0.4054, 0.25, 0.3246], ["S", "4c", 0.0046, 0.25, 0.9695], ["S", "4c", 0.2265, 0.25, 0.3781], ["S", "4c", 0.2859, 0.25, 0.869], ["S", "8d", 0.0549, 0.5506, 0.6768]], "relaxed_in": "r²SCAN+rVV10", "starting_structure": "a guess, made by putting other elements into another crystal's structure, and relaxing or resizing it with learned potentials", "slab": {"atoms": 108, "thickness_A": 18.9, "surface_cell": {"a": 12.15, "b": 12.6, "gamma": 90.0}}}, "ground_state": {"method": "r²SCAN+rVV10", "program": "dft", "energy_above_hull_meV_per_atom": 0, "magnetic_order": "none"}, "notes_on_the_results": {"notes": ["The values leave out spin–orbit coupling, which takes the crystal's gap from 2.81 to 2.42 eV, and can move both band edges.", "The remaining notes are on the crystal's structure and ground state.", "The ground state's band edges weren't searched for again with spin–orbit coupling, so its gap with that may be too wide."]}, "run_times": {"this_property": ["The learned potential PET-OMat, first guess at the structure, which DFT may not use (36 atoms): 11 s on 4 vCPUs (AMD EPYC).", "The learned potential PET-OMat, screening and relaxations of candidate slabs, 3 runs (at most 128 atoms): from 69 s (1 face) to 9.4 min (12 faces) on 16 vCPUs (AMD EPYC), summing to 12 min.", "r²SCAN+rVV10 relaxation in a fixed cell, 6 runs (4 k-points, cell with vacuum): from 23 s (36 atoms, 5 steps) to 93 s (108 atoms, 5 steps) on 16 vCPUs (AMD EPYC), summing to 5.2 min.", "r²SCAN+rVV10 single point, 12 runs: from 10 s (36 atoms, 16 k-points) to 41 s (108 atoms, 6 k-points, cell with vacuum) on 16 vCPUs, summing to 4.2 min.", "r²SCAN+rVV10 single point with band energies, 4 runs: from 10 s (36 atoms, 18 k-points, bands at 1 k-point) to 2.4 min (108 atoms, 4 k-points, bands at 12 k-points, cell with vacuum) on 16 vCPUs, summing to 6.2 min.", "r²SCAN+rVV10 single point with band energies (36 atoms, 8 k-points, bands at 1 k-point): 17 s on 4 vCPUs (AMD EPYC).", "HSE06 single point with band energies (36 atoms, 8 k-points, bands at 2 k-points): 61 s on 32 vCPUs (Intel Xeon).", "HSE06 single point, 3 runs (cell with vacuum): from 59 s (72 atoms, 1 k-point) to 1.9 min (72 atoms, 2 k-points) on 16 vCPUs, summing to 4.2 min.", "Together these used 9.1 vCPU-hours.", "These runs were for 3 cuts of its faces together."]}}